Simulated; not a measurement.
{"material": "amorphous SiO₂/largely crystalline HfO₂ with an oxide layer of 50% La and 50% Tm", "family": "dipole layers between amorphous silica and largely crystalline hafnia", "design": {"dopant": "La", "codopant": "Tm", "share": 50}, "added_cations_1e14_per_cm2": {"La": 3.63, "Tm": 3.63}, "method": "Learned potentials made this structure. NEP89 quenched the two films, and PET-MAD relaxed them, and then, with every mass set to 25 u, melted the middle of the stack at 5000 K, held it at 3200 K for 4.5 ps, cooled it to 1400 K in 9 ps and then to 100 K, and relaxed it. r²SCAN in our DFT code at 500 eV (PAW, Γ point, dipole correction) then relaxed it for up to 12 steps, towards 0.12 eV/Å. Atoms tagged 0 stayed where the potentials put them, and those tagged 2 moved as one body. The undoped stacks' and crystalline oxides' values were calculated beforehand in our DFT code, with the same PAW files. A threshold shift is the vacuum step of a blank, which is the same stack with a layer of HfO₂, less this stack's. The learned potential is poor for open 4f shells, so it melted Lu in place of Tm, and only the DFT relaxation tells the two apart. There Tm is trivalent, with its 4f electrons held in the core, so their levels are left out of the gap.", "check_against_measurements": "This method missed its check: for six elements, differences between mean shifts were 0.32 V off, where 0.25 was allowed and predicting no change gives 0.44. That supports a large change's direction, and not its size. The other quantities are unchecked. No measured shift was compared for Tm.", "limits": "There is no silicon channel, gate metal or fixed charge, and the layer was put at the interface by hand. The potentials have no explicit long-range electrostatics. PET-MAD's energies favour large dipoles more than r²SCAN's do, so it probably exaggerates differences between layers. The slab's free faces can set its gap. The melt's height is fixed by an assumed volume for each oxide, which the added thickness mostly repeats.", "note": "This is one small glass. Its step scatters from glass to glass by 0.6 to 1.2 V, depending on the layer, so only the mean of many is a prediction. A state's shares are as our DFT code divides it among the atoms, and another division would give other shares.", "caution": "Some of these results are doubtful; see the notes after them.", "zero_of_the_shifts": "The blank only adds HfO₂ to HfO₂, which should shift nothing, yet its vacuum step lies 0.26 ± 0.05 V from that of the stack with no layer, for an unknown cause. So the zero of these shifts is unsure by about that much, and those from the blank were mostly more negative than the measured ones.", "threshold_shift_of_all_cells_V": {"mean": -0.441, "standard_error": 0.075, "cells": 128, "mean_from_the_stack_with_no_layer": -0.177}, "r2SCAN": {"vacuum_step_hafnia_less_silica_eV": 0.431, "slab_gap_eV": 3.83, "highest_filled_state_shares": {"O": 0.95, "Si": 0.0, "Hf": 0.05, "La": 0.0, "Tm": 0.0}, "lowest_empty_state_shares": {"O": 0.66, "Si": 0.23, "Hf": 0.01, "La": 0.07, "Tm": 0.03}, "threshold_shift_V": -1.315, "largest_force_left_eV_per_angstrom": 3.016, "dopants": {"La": {"effective_coordination_number": 4.2, "oxygen_bond_angstrom": 2.327, "share_of_its_oxygens_on_Si": 0.29, "share_of_its_oxygens_on_Hf": 0.43}, "Tm": {"effective_coordination_number": 4.97, "oxygen_bond_angstrom": 2.189, "share_of_its_oxygens_on_Si": 0.47, "share_of_its_oxygens_on_Hf": 0.29}}, "Si_O_Si_bridges": 43, "oxygens_on_one_Si": 9, "O_O_bonds": 0}, "structure_from_the_learned_potentials": {"cell_angstrom": [10.5, 10.5, 29.0], "elements": "O Si O O O O Si O O O Si O O Si O O Si Si Si O O Si O O O Si Si O Si O O O Si O O Si Si O O Si O Si O Si O O O O Si Si O O Si O O Si O O Si O O O O O O O Si O O O Si O O O Hf O O O O O Hf O O Hf O O Hf O O O Hf O O O Hf O O O Hf O Hf O O O O O O O O O O O Hf O O Hf Hf Hf O O Hf O O Hf Hf Hf Hf Hf Hf Hf O O O Hf Hf Hf O O O O O O Hf O La O O O O Tm O O La O O La La Tm Tm O Tm O O O", "tags": "01001000101100110111010010110011010010011000100000010010000101110110111111221222111211221221211221211122211212222211212222212122211111112111121211111111111111111111", "positions_angstrom": [[7.891, 5.193, 6.197], [9.365, 1.816, 10.222], [6.822, 0.282, 7.927], [1.609, 0.13, 7.878], [1.803, 1.539, 10.164], [0.536, 1.276, 5.756], [8.693, 3.921, 6.862], [8.406, 7.182, 7.899], [2.981, 8.842, 11.286], [0.491, 7.145, 7.791], [8.875, 4.675, 9.951], [7.85, 1.912, 9.71], [2.058, 3.404, 5.248], [9.74, 7.282, 8.837], [9.808, 6.025, 9.975], [7.029, 9.217, 9.964], [4.563, 2.6, 8.136], [9.739, 9.389, 11.227], [1.923, 8.34, 12.448], [7.422, 4.949, 10.493], [5.439, 8.671, 7.631], [6.026, 6.116, 13.581], [3.94, 5.146, 5.109], [1.858, 6.798, 5.518], [2.328, 5.32, 9.694], [4.308, 0.776, 5.807], [5.857, 5.093, 10.966], [9.7, 0.548, 11.138], [6.03, 9.64, 8.781], [7.02, 7.79, 5.724], [5.462, 9.274, 12.041], [3.798, 0.838, 11.688], [7.302, 1.797, 8.193], [9.846, 8.629, 9.755], [4.41, 7.724, 5.363], [0.564, 7.515, 6.195], [6.997, 9.688, 11.574], [9.622, 7.086, 5.567], [4.414, 2.258, 5.059], [3.156, 2.107, 10.891], [6.429, 5.11, 16.551], [1.221, 1.483, 8.68], [6.127, 2.892, 8.234], [3.434, 6.524, 5.845], [2.408, 8.666, 13.936], [3.928, 3.719, 7.182], [5.436, 10.142, 5.45], [4.317, 1.161, 7.399], [8.194, 6.815, 6.318], [3.628, 3.622, 5.593], [8.135, 2.38, 6.909], [0.519, 9.106, 12.122], [0.884, 2.815, 6.177], [3.536, 6.479, 7.455], [10.127, 1.552, 8.836], [1.424, 10.497, 6.256], [8.848, 4.271, 8.422], [2.868, 0.084, 5.519], [5.616, 8.594, 6.014], [9.671, 3.417, 10.786], [0.703, 9.109, 5.937], [5.805, 6.375, 11.958], [2.729, 3.256, 11.912], [4.682, 10.08, 9.605], [10.112, 3.799, 6.088], [3.967, 2.658, 9.604], [3.581, 5.674, 8.858], [1.507, 2.741, 7.693], [5.008, 5.515, 9.548], [7.104, 0.71, 11.986], [4.226, 9.837, 11.142], [1.628, 6.772, 12.322], [3.174, 8.65, 19.96], [8.351, 8.994, 18.278], [10.077, 0.646, 22.412], [8.33, 10.03, 22.125], [8.292, 0.963, 18.304], [6.578, 9.708, 23.937], [8.328, 7.306, 21.933], [8.325, 2.056, 21.926], [10.085, 5.033, 18.515], [3.099, 9.952, 16.497], [8.359, 3.744, 18.048], [4.826, 8.56, 23.514], [10.091, 6.182, 20.261], [10.217, 5.122, 16.317], [1.326, 8.562, 23.518], [1.326, 4.784, 22.128], [4.946, 0.924, 18.314], [4.826, 10.031, 22.122], [8.326, 3.307, 23.512], [6.598, 3.386, 19.974], [8.327, 4.781, 22.125], [5.04, 8.9, 18.19], [8.355, 7.56, 19.827], [3.078, 2.015, 23.881], [3.081, 7.266, 23.89], [8.344, 6.217, 18.334], [6.577, 5.895, 22.416], [2.986, 3.437, 19.985], [10.028, 10.17, 18.72], [10.075, 0.928, 20.298], [4.824, 4.783, 22.126], [6.573, 7.267, 23.885], [6.576, 2.015, 23.879], [1.285, 6.345, 18.283], [1.328, 3.762, 18.093], [4.823, 7.308, 21.93], [0.769, 1.224, 18.009], [4.824, 2.057, 21.925], [10.073, 2.014, 23.884], [1.326, 10.032, 22.125], [3.076, 0.646, 22.41], [1.323, 7.31, 21.935], [10.062, 8.7, 20.158], [8.338, 2.359, 19.75], [8.328, 8.56, 23.516], [3.046, 4.952, 18.526], [3.075, 9.708, 23.938], [1.323, 2.059, 21.928], [4.825, 3.307, 23.511], [10.078, 9.706, 23.941], [10.074, 7.264, 23.894], [1.346, 7.643, 19.822], [10.076, 5.897, 22.419], [1.277, 2.322, 19.7], [1.325, 3.31, 23.514], [6.578, 0.644, 22.41], [3.075, 5.898, 22.418], [6.641, 10.162, 18.735], [2.959, 0.921, 20.062], [2.307, 1.989, 14.89], [6.602, 0.902, 20.31], [6.578, 4.889, 18.567], [4.894, 7.564, 19.839], [4.76, 2.336, 19.755], [6.576, 4.456, 23.939], [6.572, 6.153, 20.259], [8.821, 2.779, 14.933], [10.069, 3.482, 19.938], [3.078, 6.146, 20.239], [10.076, 4.455, 23.941], [3.278, 10.049, 18.425], [3.074, 4.456, 23.941], [1.415, 6.387, 15.263], [4.675, 5.352, 14.179], [5.445, 3.77, 11.73], [4.765, 3.772, 18.293], [8.383, 8.922, 12.009], [1.326, 4.879, 11.7], [5.062, 2.116, 14.26], [4.837, 6.274, 18.301], [0.484, 2.617, 16.001], [1.456, 4.604, 13.865], [6.061, 7.412, 14.533], [6.961, 2.607, 13.241], [3.73, 0.162, 14.623], [4.961, 6.473, 16.128], [8.253, 4.614, 15.683], [3.066, 5.442, 16.397], [3.499, 3.555, 13.991], [6.622, 8.705, 20.157], [1.285, 9.163, 18.386], [7.317, 5.111, 13.779]]}, "structure_after_r2SCAN": {"cell_angstrom": [10.5, 10.5, 29.0], "elements": "O Si O O O O Si O O O Si O O Si O O Si Si Si O O Si O O O Si Si O Si O O O Si O O Si Si O O Si O Si O Si O O O O Si Si O O Si O O Si O O Si O O O O O O O Si O O O Si O O O Hf O O O O O Hf O O Hf O O Hf O O O Hf O O O Hf O O O Hf O Hf O O O O O O O O O O O Hf O O Hf Hf Hf O O Hf O O Hf Hf Hf Hf Hf Hf Hf O O O Hf Hf Hf O O O O O O Hf O La O O O O Tm O O La O O La La Tm Tm O Tm O O O", "tags": "01001000101100110111010010110011010010011000100000010010000101110110111111221222111211221221211221211122211212222211212222212122211111112111121211111111111111111111", "positions_angstrom": [[7.891, 5.193, 6.197], [9.35, 1.79, 10.251], [6.822, 0.282, 7.927], [1.609, 0.13, 7.878], [1.821, 1.509, 10.166], [0.536, 1.276, 5.756], [8.693, 3.921, 6.862], [8.406, 7.182, 7.899], [2.922, 9.297, 11.696], [0.491, 7.145, 7.791], [8.793, 4.676, 9.945], [7.85, 1.887, 9.698], [2.058, 3.404, 5.248], [9.74, 7.282, 8.837], [9.788, 5.998, 9.958], [7.051, 9.233, 9.948], [4.563, 2.6, 8.136], [9.761, 9.351, 11.272], [1.884, 8.116, 12.357], [7.354, 5.067, 10.434], [5.439, 8.671, 7.631], [5.461, 6.023, 13.322], [3.94, 5.146, 5.109], [1.858, 6.798, 5.518], [2.214, 4.948, 9.332], [4.308, 0.776, 5.807], [5.741, 5.04, 10.767], [9.761, 0.507, 11.134], [6.03, 9.64, 8.781], [7.02, 7.79, 5.724], [5.503, 9.337, 12.034], [3.997, 1.07, 11.621], [7.302, 1.797, 8.193], [9.871, 8.6, 9.789], [4.41, 7.724, 5.363], [0.564, 7.515, 6.195], [7.024, 9.737, 11.553], [9.622, 7.086, 5.567], [4.414, 2.258, 5.059], [3.125, 2.251, 10.881], [5.406, 4.977, 16.176], [1.221, 1.483, 8.68], [6.127, 2.892, 8.234], [3.434, 6.524, 5.845], [2.136, 7.862, 13.962], [3.928, 3.719, 7.182], [5.436, 10.142, 5.45], [4.317, 1.161, 7.399], [8.194, 6.815, 6.318], [3.628, 3.622, 5.593], [8.135, 2.38, 6.909], [0.448, 8.983, 12.286], [0.884, 2.815, 6.177], [3.536, 6.479, 7.455], [10.128, 1.567, 8.855], [1.424, 10.497, 6.256], [8.848, 4.271, 8.422], [2.868, 0.084, 5.519], [5.616, 8.594, 6.014], [9.587, 3.42, 10.765], [0.703, 9.109, 5.937], [5.426, 6.327, 11.697], [2.533, 3.335, 11.878], [4.668, 10.044, 9.614], [10.112, 3.799, 6.088], [3.855, 2.693, 9.516], [3.524, 5.447, 8.682], [1.507, 2.741, 7.693], [4.969, 5.404, 9.325], [7.145, 0.764, 11.938], [4.286, 9.996, 11.196], [1.897, 6.836, 11.28], [2.214, 8.476, 19.494], [7.391, 8.776, 17.8], [9.12, 0.456, 21.957], [7.373, 9.84, 21.67], [7.347, 0.76, 17.841], [5.621, 9.518, 23.482], [7.372, 7.116, 21.478], [7.368, 1.867, 21.471], [9.168, 4.8, 18.154], [1.991, 10.023, 16.058], [7.418, 3.562, 17.677], [3.87, 8.371, 23.059], [9.158, 6.003, 19.796], [9.386, 4.89, 15.993], [0.369, 8.372, 23.063], [0.369, 4.594, 21.673], [3.991, 0.708, 17.884], [3.87, 9.841, 21.667], [7.369, 3.118, 23.057], [5.644, 3.183, 19.561], [7.37, 4.592, 21.67], [4.042, 8.676, 17.626], [7.392, 7.358, 19.342], [2.121, 1.825, 23.426], [2.124, 7.077, 23.435], [7.437, 6.021, 17.819], [5.62, 5.705, 21.961], [2.069, 3.238, 19.588], [9.07, 9.951, 18.276], [9.104, 0.725, 19.857], [3.868, 4.593, 21.671], [5.617, 7.077, 23.43], [5.619, 1.826, 23.424], [0.406, 6.144, 17.805], [0.409, 3.553, 17.724], [3.866, 7.118, 21.475], [-0.159, 0.996, 17.631], [3.868, 1.867, 21.47], [9.116, 1.824, 23.429], [0.369, 9.842, 21.67], [2.119, 0.456, 21.955], [0.366, 7.12, 21.48], [9.1, 8.497, 19.702], [7.384, 2.146, 19.315], [7.371, 8.37, 23.061], [2.141, 4.72, 18.127], [2.118, 9.518, 23.483], [0.366, 1.869, 21.473], [3.868, 3.118, 23.056], [9.122, 9.517, 23.486], [9.117, 7.075, 23.439], [0.405, 7.452, 19.368], [9.119, 5.708, 21.964], [0.346, 2.11, 19.303], [0.368, 3.12, 23.059], [5.622, 0.455, 21.955], [2.118, 5.708, 21.963], [5.681, 9.967, 18.242], [2.009, 0.713, 19.621], [1.205, 2.103, 14.464], [5.662, 0.696, 19.836], [5.59, 4.681, 18.165], [3.913, 7.389, 19.389], [3.83, 2.112, 19.335], [5.619, 4.266, 23.484], [5.638, 5.978, 19.791], [7.796, 2.703, 14.801], [9.126, 3.27, 19.536], [2.114, 5.962, 19.796], [9.119, 4.265, 23.486], [2.301, 9.89, 17.962], [2.118, 4.266, 23.486], [0.499, 6.409, 15.198], [4.029, 5.37, 13.78], [5.345, 3.636, 11.35], [3.831, 3.544, 17.877], [8.371, 8.927, 12.018], [1.124, 4.912, 11.353], [4.03, 2.076, 14.242], [3.858, 6.07, 17.888], [-0.603, 2.376, 15.714], [0.854, 5.01, 13.451], [5.606, 7.255, 14.337], [6.075, 2.428, 13.217], [2.534, 0.305, 14.172], [4.111, 6.557, 15.714], [7.349, 4.654, 15.471], [2.278, 5.172, 15.933], [2.633, 3.765, 14.174], [5.642, 8.515, 19.649], [0.314, 8.91, 17.888], [6.663, 4.924, 13.482]]}, "notes_on_the_results": {"known_limit": "Where our DFT code holds a lanthanide's 4f shell in the core, it uses pslibrary's PAW files with an added f projector. That projector was set by agreement with VASP, so a repeat in VASP isn't wholly independent. "}, "run_times": ["melt and quench of 2 cells with the learned potential PET-MAD, 64 runs (164 atoms): 2,121 to 5,505 s each on 4 vCPUs (AMD EPYC, Intel Xeon).", "r²SCAN relaxation in our DFT code, 128 runs (164 atoms): 119 to 1,366 s each on 16 vCPUs (AMD EPYC, Intel Xeon).", "HSE06 single point in our DFT code, 4 runs (164 atoms): 464 to 1,400 s each on 16 vCPUs (AMD EPYC, Intel Xeon)."]}